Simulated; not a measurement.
{"formula": "C20H14I2N4O2", "space_group": "P-1", "property": "relaxed structure and formation energy", "method": {"name": "r²SCAN+rVV10", "program": "dft", "known_error": "On molecular and organic crystals with hydrogen in our tests, none with a Hubbard U, it put 14 formation energies 0.1 eV per atom below their measured enthalpies, and made volumes 5% too small, on average. Its competing phases and elements may have used any of our builds. Put on one zero, their energies agreed within 0.13 meV per atom in nine of ten, but about one magnetic run in fifty ended in another state."}, "notes": ["The values with spin–orbit coupling rest on a further run, with no atom moved. All the others leave it out.", "The hull is built from a list of measured and predicted phases of these elements, in the same method. Most of those were relaxed by a learned potential and then loosely by DFT, which in a few left the potential's cell as it was.", "The formation energy leaves out zero-point energy, which matters with so much hydrogen, and in our tests those of compounds rich in N–H bonds lay 0.06 to 0.19 eV per atom below their measured enthalpies.", "The cohesive energy is relative to free atoms, and not to free molecules.", "An organic compound can lie far above the hull and still keep, since its bonds change only over high barriers.", "The groups are judged by their atoms' distances, and leave out bonds to metals.", "A label such as C1 counts that element's sites, in the structure's order.", "The formation energy is relative to graphite, H₂ molecules, O₂ molecules, N₂ molecules and solid I₂.", "Our list of phases has no other structure of this formula, so none was compared.", "In a crystal of molecules, the gap in r²SCAN+rVV10 was typically 35 to 45% narrower than by G₀W₀ in our tests.", "With spin–orbit coupling a gap in r²SCAN+rVV10 is usually too narrow, so it needn't be nearer the real one than the gap without."], "structure": {"cell": {"a": 5.224, "b": 8.311, "c": 11.634, "alpha": 77.99, "beta": 79.19, "gamma": 85.05}, "sites": [["C", "2i", 0.0005, 0.0331, 0.057], ["C", "2i", 0.097, 0.9544, 0.4894], ["C", "2i", 0.2789, 0.5733, 0.884], ["C", "2i", 0.2902, 0.8702, 0.7767], ["C", "2i", 0.3068, 0.8561, 0.4637], ["C", "2i", 0.3614, 0.3478, 0.2715], ["C", "2i", 0.3766, 0.6171, 0.1723], ["C", "2i", 0.3896, 0.4145, 0.9003], ["C", "2i", 0.4041, 0.6959, 0.7966], ["C", "2i", 0.4987, 0.767, 0.4367], ["H", "2i", 0.0968, 0.604, 0.9389], ["H", "2i", 0.1048, 0.8764, 0.7451], ["H", "2i", 0.2567, 0.2564, 0.3411], ["H", "2i", 0.2849, 0.7405, 0.1639], ["H", "2i", 0.3008, 0.3155, 0.9683], ["H", "2i", 0.3935, 0.9561, 0.9215], ["H", "2i", 0.4228, 0.9498, 0.7096], ["O", "2i", 0.2068, 0.0528, 0.0886], ["N", "2i", 0.2387, 0.9348, 0.8862], ["N", "2i", 0.2543, 0.5009, 0.2566], ["I", "2i", 0.1851, 0.3629, 0.6246]], "relaxed_in": "r²SCAN+rVV10", "before_relaxation": {"source": "a measured one from the Crystallography Open Database", "space_group": "P-1", "cell": {"a": 5.284, "b": 8.45, "c": 12.202, "alpha": 77.71, "beta": 78.83, "gamma": 83.77}, "sites": [["C", "2i", 0.0024, 0.0327, 0.0544], ["C", "2i", 0.0941, 0.957, 0.4892], ["C", "2i", 0.2779, 0.5806, 0.8806], ["C", "2i", 0.2857, 0.8742, 0.7842], ["C", "2i", 0.3112, 0.8561, 0.4623], ["C", "2i", 0.3711, 0.3455, 0.2658], ["C", "2i", 0.383, 0.6102, 0.1765], ["C", "2i", 0.392, 0.4221, 0.8951], ["C", "2i", 0.3983, 0.7005, 0.7999], ["C", "2i", 0.4967, 0.7714, 0.435], ["H", "2i", 0.121, 0.6046, 0.9256], ["H", "2i", 0.1258, 0.8809, 0.7551], ["H", "2i", 0.2867, 0.2649, 0.3205], ["H", "2i", 0.3107, 0.7165, 0.169], ["H", "2i", 0.3165, 0.3403, 0.9519], ["H", "2i", 0.3634, 0.9582, 0.9155], ["H", "2i", 0.4051, 0.9416, 0.7277], ["O", "2i", 0.2033, 0.0528, 0.0823], ["N", "2i", 0.2336, 0.9381, 0.8888], ["N", "2i", 0.2626, 0.4949, 0.2566], ["I", "2i", 0.1863, 0.3619, 0.6244]]}}, "values": {"formation_energy_eV_per_atom": 0.074, "energy_above_hull_meV_per_atom": 408, "cohesive_energy_eV_per_atom": 5.04, "band_gap_eV": 2.37, "gap_is_direct": false, "least_direct_gap_eV": 2.49, "density_g_per_cm3": 2.04, "volume_Å3_per_atom": 11.54, "magnetic_order": "none", "formation_energy_with_spin_orbit_eV_per_atom": 0.075, "band_gap_with_spin_orbit_eV": 2.25, "least_direct_gap_with_spin_orbit_eV": 2.45, "covalent_groups_of_non_metals_per_formula_unit": {"C14H14N4O2": 1, "C6I2": 1}, "dimensions_of_bonding": 0, "is_polar": false, "nearest_neighbours_Å": {"H–N": 1.02, "C–H": 1.08, "C–C": 1.23, "C–O": 1.24, "C–N": 1.33, "C–I": 1.99}, "neighbours": {"C1": "1 O at 1.24 Å, 1 N at 1.33 Å (O–C–N 126°) and 1 C at 1.54 Å", "C2 and C5": "2 C at 1.23 to 1.34 Å (178 to 179° apart)", "C3 and C8": "1 H at 1.08 Å and 2 C at 1.38 to 1.39 Å (C–C–C 118 to 120°)", "C4": "2 H at 1.09 Å (108° apart), 1 N at 1.45 Å and 1 C at 1.51 Å (N–C–C 112°)", "C6 and C7": "1 H at 1.09 Å, 1 N at 1.33 to 1.34 Å and 1 C at 1.39 Å (N–C–C 123°)", "C9": "3 C (2 at 1.39 and 1 at 1.51 Å)", "C10": "1 C at 1.23 Å and 1 I at 1.99 Å (C–C–I 174°)", "H1, H2, H3, H4, H5 and H7": "1 C at 1.08 to 1.09 Å", "H6": "1 N at 1.02 Å, facing 1 O at 2.06 Å (N–H···O 148°)", "O": "1 C at 1.24 Å", "N1": "1 H at 1.02 Å and 2 C at 1.33 and 1.45 Å (C–N–C 124°)", "N2": "2 C at 1.33 and 1.34 Å (119° apart)", "I": "1 C at 1.99 Å"}, "lowest_mixture_of_other_formulas": [{"formula": "C", "share_of_atoms": 0.452}, {"formula": "NH4I", "space_group": "P4/nmm", "share_of_atoms": 0.286, "formation_energy_eV_per_atom": -0.499, "structure_is_from": "the Materials Project"}, {"formula": "NH4CH2O2N", "space_group": "Ibam", "share_of_atoms": 0.262, "formation_energy_eV_per_atom": -0.731, "structure_is_from": "the Materials Project"}], "energy_above_that_mixture_meV_per_atom": 408}, "measured": ["Measured at an unlisted temperature: a = 5.284 Å, b = 8.450 Å, c = 12.202 Å, α = 77.71°, β = 78.83° and γ = 83.77° (Goroff et al., Organic letters, 2005; COD 1506536). The relaxed volume is 7.0% smaller. In the measured cell, the relaxed fractional coordinates put every atom but H within 0.11 Å of its measured place, and every H within 0.27 Å. A measured place of H is often rough, above all where it was found with X-rays, which hardly see H and put it too near the atom that it is bonded to. One C atom's nearest C in the measured crystal lies at 1.19 Å, and in the relaxed one those two lie 1.23 Å apart. Either the calculation or the measurement may be at fault, since published coordinates are often much less sure than the cell.", "Measured: volume 12.58 Å³/atom (293 K, diffraction).", "Measured: volume 12.40 Å³/atom (293 K, diffraction)."], "notes_on_the_results": {"notes": ["DFT reaches this structure both by itself and after a learned potential has taken the relaxation's first steps. No distortion of lower symmetry was looked for, except any that an order of spins or orbitals brings, so the crystal may be unstable against one.", "Its volume ends 7% smaller than in the measured structure from which it began. The calculation leaves out thermal and zero-point expansion.", "The strongest bonds, judged by their lengths, form separate C₁₄H₁₄O₂N₄ and C₆I₂ groups, and the shortest contact between those is H–O at 2.06 Å. That joins two of one kind of part, and not parts of different kinds. Between atoms other than H it is N–I at 2.73 Å.", "No moments survive from a start with parallel spins.", "The band gap is indirect, from the zone-boundary point k = (0.5, 0, 0.5) to the zone-boundary point k = (0, 0, 0.5). The least direct gap lies at Γ. Here k is in the reciprocal axes of the conventional cell."]}, "run_times": {"relaxation_and_ground_state": ["The learned potential PET-MAD, first guess at the structure, which DFT may not use (42 atoms): 32 s on 4 vCPUs (Intel Xeon).", "r²SCAN+rVV10 single point, 3 runs (42 atoms): from 8 s (16 k-points) to 14 s (24 k-points, spin-polarised) on 16 vCPUs (AMD EPYC), summing to 35 s.", "r²SCAN+rVV10 relaxation, 4 runs (42 atoms): from 8 s (24 k-points, 2 steps) to 39 s (24 k-points, 16 steps) on 16 vCPUs (AMD EPYC), summing to 85 s.", "r²SCAN+rVV10 single point with band energies, 2 runs (42 atoms, 24 k-points): 9 s (bands at 51 k-points) and 35 s (bands at 111 k-points) on 16 vCPUs (AMD EPYC).", "r²SCAN+rVV10+SOC single point with band energies, 2 runs (42 atoms, 16 k-points): 18 s (bands at 13 k-points) and 21 s (with a search for the band edges over many further k-points) on 16 vCPUs (AMD EPYC).", "Together these used 56 vCPU-minutes."]}}